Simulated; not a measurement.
{"formula": "CoCrN2", "space_group": "R3m", "property": "magnetic moments under pressure", "method": {"name": "r²SCAN, from cells of slightly less and more volume with the shape and atoms relaxed, at 0 K", "program": "dft", "known_error": "In our tests of r²SCAN on three strongly magnetic metals, the net moment's fall with pressure was within 12% of the measured one in two of them, but three times too small in YFe₂, and in 29 crystals whose d ln m/d ln V was 1 or more, another meta-GGA found no magnetic order in half, and typically differed by a factor of two in the rest."}, "notes": ["The remaining notes are on the crystal's structure and ground state.", "r²SCAN can give a metal moments that are too large, or that the real one lacks, and can choose the wrong order.", "r²SCAN puts the magnetic metals Cr, Fe and Co too low in energy beside many of their compounds, so this crystal's energy above the hull may be too high."], "values": {"log_moment_slope_with_log_volume": 1.38, "hydrostatic_bulk_modulus_GPa": 190}, "structure": {"cell": {"a": 3.104, "c": 14.787}, "sites": [["Co", "3a", 0, 0, 0], ["Cr", "3a", 0, 0, 0.4937], ["N", "3a", 0, 0, 0.3704], ["N", "3a", 0, 0, 0.8686]], "relaxed_in": "r²SCAN", "starting_structure": "a calculated one from the Alexandria database"}, "ground_state": {"method": "r²SCAN", "program": "dft", "energy_above_hull_meV_per_atom": 125, "magnetic_order": "ferrimagnetic"}, "notes_on_the_results": {"notes": ["With 2% less and more volume (steps of 0.02 in ln V), and the shape and atoms relaxed, in the same magnetic order, the pressure changes by +3.91 and −3.68 GPa, which is a bulk modulus of 190 GPa. Each 1% of volume changes a by 0.30% and c by 0.40%.", "The integral of the spin density's size, which is 1.09 μB per atom, changes by −2.93% when squeezed and by +2.58% when stretched, so d ln m/d ln V is 1.38. The net moment changes by −0.045 and +0.034 μB per formula unit.", "The remaining notes are on the crystal's structure and ground state.", "Another structure of this formula, one from our own calculations in space group P-4m2, lies 39 meV per atom below the crystal."]}, "run_times": {"this_property": ["r²SCAN relaxation in a fixed cell, 5 runs (4 atoms, 5,324 k-points, spin-polarised): from 26 s (3 steps) to 52 s (4 steps) on 16 vCPUs (Intel Xeon), summing to 3.3 min."]}}